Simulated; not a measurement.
{"formula": "Hf3Co2Ir", "space_group": "Cmmm", "property": "magnetocrystalline anisotropy and orbital moments", "method": {"name": "r²SCAN with spin–orbit coupling, in the projected form, by second variation, summed by tetrahedra", "program": "dft", "known_error": "On 20 ferromagnetic metals in our tests, given their measured structures and orders, it had the measured easy direction for 16 and the anisotropy constant within a factor of two for 10, but another order can reverse its sign. r²SCAN has no unique form for spins that can tilt. On 60 random magnets with small cells, in the DFT code but with smearing, older PAW data and coarser k-meshes, the spin–orbit part in its multicollinear form, which we trust less, differed from the projected form's by a median of 21%, and had the other sign for 6. In the projected form, second variation came within 10% of self-consistent runs for 56 of the 58 of those that had both."}, "notes": ["The anisotropy field is 2K/M, the magnetic hardness is √(K/μ₀M²), and the bound on the energy product is for a coercivity as large as that field.", "The anisotropy is for 0 K, and includes the dipolar energy. We haven't tested the orbital moments against measurements.", "An element's sites are numbered as they come in the structure.", "The remaining notes are on the crystal's structure and ground state.", "r²SCAN can give a metal moments that are too large, or that the real one lacks, and can choose the wrong order."], "caution": "Some of these results are doubtful; see the notes after them.", "values": {"anisotropy_constant_MJ_per_m3": 0.23, "anisotropy_energy_meV_per_magnetic_atom": 0.071, "easy_axis": "c", "hard_axis": "a", "direction_is_clear_of_the_k_point_error": true, "anisotropy_field_T": 1.8, "magnetic_hardness_parameter": 1.72, "bound_on_the_energy_product_kJ_per_m3": 19, "spin_magnetisation_T": 0.31, "orbital_moments_μB": {"spins along c": {"Hf1": -0.018, "Hf2": -0.012, "Co": 0.071, "Ir": 0.03}, "spins along b": {"Hf1": -0.01, "Hf2": -0.006, "Co": 0.07, "Ir": 0.032}}}, "structure": {"cell": {"a": 4.524, "b": 13.581, "c": 3.226}, "sites": [["Hf", "2a", 0, 0, 0], ["Hf", "4i", 0, 0.3297, 0], ["Co", "4j", 0, 0.1657, 0.5], ["Ir", "2c", 0.5, 0, 0.5]], "relaxed_in": "r²SCAN", "starting_structure": "a calculated one from the Alexandria database"}, "ground_state": {"method": "r²SCAN", "program": "dft", "energy_above_hull_meV_per_atom": 0, "magnetic_order": "ferromagnetic"}, "notes_on_the_results": {"notes": ["Spin–orbit coupling is added to the collinear state by second variation. In r²SCAN the spin moments within atomic spheres are Hf1 −0.06, Hf2 −0.09, Co 1.59, Ir 0.17 μB.", "The easiest direction is c. Spins along b cost 0.071 meV per magnetic atom more, and along a, the hardest, 0.257. The barrier between the first two is K = 0.230 MJ/m³, to within about 0.061 from the k-points and how they are summed.", "In meV per magnetic atom, the energy along b less that along c is made of +0.088 from spin–orbit coupling in second variation with smearing, −0.021 from removing the smearing and +0.003 from the dipolar fields between the atoms (without a sample's shape). Half the change in each element's spin–orbit energy is Hf −0.376, Co +0.000, Ir +0.483. That splits what two elements cause together equally between them, and would add up to the first part if second order were exact.", "Orbital moments are means over a site's atoms, projected on orthogonalised (Löwdin) atomic orbitals, in second variation, and positive where parallel to the atom's spin.", "The elements' parts nearly cancel, so second variation may be far off a self-consistent result.", "The dipolar part is summed over the spin density of the run without spin–orbit coupling. It leaves out each atom's field on itself, taking an atom to be all the points that lie nearest to it.", "In its projected form, r²SCAN sees the spin density only along the direction that is being tested, so a tilt of the spins away from that direction has no exchange field.", "The finest k-mesh has 10,368 points. The directions' energies are summed on it by tetrahedra, which have no smearing but converge more slowly with the k-mesh. The density, the spin and orbital moments and the elements' shares have a Gaussian smearing of 0.1 eV. The PAW data and the cutoff, of 627 eV, are the defaults of the DFT code."]}, "run_times": {"this_property": ["r²SCAN single point (6 atoms, 384 k-points, spin-polarised): 62 s on 4 vCPUs (Intel Xeon).", "NumPy and SciPy, dipolar sum over the spin density: 9 s on 4 vCPUs (Intel Xeon).", "r²SCAN single point with force-theorem magnetic anisotropy, continued from the converged state, 2 runs (6 atoms, 384 k-points, spin-polarised): 11 min (3,072-point k-mesh for the non-self-consistent bands) and 23 min (10,368-point k-mesh for the non-self-consistent bands) on 4 vCPUs (Intel Xeon).", "Together these used 2.4 vCPU-hours."]}}